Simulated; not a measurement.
{"formula": "NaLiSr2Br6", "space_group": "R3", "property": "electric field gradients and quadrupole couplings", "method": {"name": "r²SCAN+rVV10", "program": "dft", "known_error": "In our tests on 74 crystals, 83 quadrupole couplings of various elements lay typically 10% from the measured ones, and within 25% four times in five, though small ones can be far off."}, "notes": ["The gradients are for atoms at rest. Vzz is the tensor's principal value of largest size. A coupling is the size of eQVzz/h, for the isotope's tabulated quadrupole moment Q (Stone, IAEA, INDC(NDS)-0833, 2021). A site's number counts its element's sites in the structure's order.", "The remaining notes are on the crystal's structure and ground state.", "The gap of a halide in r²SCAN+rVV10 is typically 25 to 35% too narrow, by our tests."], "caution": "Some of these results are doubtful; see the notes after them.", "structure": {"cell": {"a": 7.382, "c": 19.726}, "sites": [["Na", "3a", 0, 0, 0], ["Li", "3a", 0, 0, 0.4992], ["Sr", "3a", 0, 0, 0.2996], ["Sr", "3a", 0, 0, 0.8014], ["Br", "9b", 0.042, 0.3332, 0.571], ["Br", "9b", 0.0509, 0.6968, 0.0748]], "relaxed_in": "r²SCAN+rVV10", "starting_structure": "a calculated one from the Alexandria database"}, "values": {"sites": {"Na": {"Vzz_1e21_V_per_m2": 0.076, "asymmetry": 0.0, "isotope": "23Na", "quadrupole_coupling_size_MHz": 0.19, "highest_NQR_line_MHz": 0.095}, "Li": {"Vzz_1e21_V_per_m2": 0.005, "asymmetry": 0.0, "isotope": "7Li", "quadrupole_coupling_size_MHz": 0.0051, "highest_NQR_line_MHz": 0.0025}, "Sr1": {"Vzz_1e21_V_per_m2": 1.18, "asymmetry": 0.0, "isotope": "87Sr", "quadrupole_coupling_size_MHz": 8.7, "highest_NQR_line_MHz": 1.45}, "Sr2": {"Vzz_1e21_V_per_m2": 2.25, "asymmetry": 0.0, "isotope": "87Sr", "quadrupole_coupling_size_MHz": 16.6, "highest_NQR_line_MHz": 2.76}, "Br1": {"Vzz_1e21_V_per_m2": -5.35, "asymmetry": 0.42, "Vzz_axis": "at 88° to its shortest bond (to Li)", "isotope": "79Br", "quadrupole_coupling_size_MHz": 39.9, "highest_NQR_line_MHz": 20.5}, "Br2": {"Vzz_1e21_V_per_m2": -4.2, "asymmetry": 0.88, "Vzz_axis": "at 71° to its shortest bond (to Li)", "isotope": "79Br", "quadrupole_coupling_size_MHz": 31.4, "highest_NQR_line_MHz": 17.6}}}, "ground_state": {"method": "r²SCAN+rVV10", "program": "dft", "energy_above_hull_meV_per_atom": 47, "magnetic_order": "none"}, "notes_on_the_results": {"notes": ["By Löwdin's projections, Br1's p orbital along the axis of Vzz holds 1.88 electrons, and the two across it 1.84 each on average; Br2's p orbital along the axis of Vzz holds 1.87 electrons, and the two across it 1.84 each on average. These counts move charge from anions to cations, so they compare only between sites with like neighbours, and to about 0.03 electron. In our tests an imbalance of under 0.2 electron followed the gradient poorly.", "Where the asymmetry is near 1, Vzz's sign and axis say little."]}, "run_times": {"this_property": ["r²SCAN+rVV10 single point with electric field gradients (10 atoms, 5×5×5 k-mesh): 40 s on 4 vCPUs (Intel Xeon).", "r²SCAN+rVV10 single point (10 atoms, 5×5×5 k-mesh): 35 s on 4 vCPUs (Intel Xeon).", "Together these used 5.0 vCPU-minutes."]}}